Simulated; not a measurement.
{"formula": "K3NaCe2S6", "space_group": "C2/m", "property": "band gap", "method": {"name": "HSE06, without phonons or spin–orbit coupling, but for the values that name the coupling", "program": "dft", "known_error": "In our three tests on gaps that end in an empty f level, HSE06 without spin–orbit coupling lay 0 to 1.1 eV above the measured optical gap."}, "notes": ["Coordinates of k are in the reciprocal axes of the conventional cell.", "The remaining notes are on the crystal's structure and ground state.", "r²SCAN leaves the 4f electron of trivalent Ce at the Fermi level, which can make an insulator a metal. A partly filled 4f shell has several states in r²SCAN, and a calculation can end in one that is up to 0.1 eV per atom above the lowest."], "caution": "The crystal's structure or ground state is in some doubt; see the notes after the results.", "structure": {"cell": {"a": 7.139, "b": 12.357, "c": 7.584, "beta": 108.17}, "sites": [["K", "2a", 0, 0, 0], ["K", "4g", 0, 0.3424, 0], ["Na", "2d", 0, 0.5, 0.5], ["Ce", "4h", 0, 0.1674, 0.5], ["S", "4i", 0.2131, 0, 0.7033], ["S", "8j", 0.2476, 0.3216, 0.7073]], "relaxed_in": "r²SCAN+rVV10", "starting_structure": "a calculated one from the Alexandria database"}, "values": {"band_gap_eV": 2.5, "gap_type": "indirect", "valence_top_at": "zone-boundary point k = (0.5, 0.5, 0)", "conduction_bottom_at": "zone-boundary point k = (0, 0, 0.5)", "least_direct_gap_eV": 2.56, "least_direct_gap_at": "Γ", "band_gap_with_spin_orbit_eV": 2.42}, "ground_state": {"method": "r²SCAN+rVV10", "program": "dft", "energy_above_hull_meV_per_atom": 0, "band_gap_eV": 1.56, "magnetic_order": "none"}, "notes_on_the_results": {"notes": ["The gap with spin–orbit coupling is HSE06's, less the 0.08 eV that the coupling takes from the gap in r²SCAN on this structure.", "The remaining notes are on the crystal's structure and ground state.", "Its Ce comes out tetravalent, with no moment, which is doubtful in a compound without N, O, F or Cl: in our tests Ce was trivalent in all 30 such compounds that had a gap and a measured structure, though most of their formulas ask for that. So the real crystal, if it exists, may have moments on Ce, and then a narrower gap or none, whatever the method's usual error."]}, "run_times": {"this_property": ["HSE06 single point with band energies (12 atoms, 30 k-points, bands at 6 k-points): 2.1 min on 16 vCPUs (AMD EPYC).", "r²SCAN single point, 2 runs (12 atoms): 7 s (30 k-points) and 33 s (135 k-points) on 4 vCPUs.", "r²SCAN single point with band energies, 2 runs (12 atoms, 30 k-points): 6 s (bands at 72 k-points) and 7 s (bands at 77 k-points) on 16 vCPUs (AMD EPYC).", "r²SCAN single point with band energies (12 atoms, 30 k-points, bands at 34 k-points): 11 s on 4 vCPUs (AMD EPYC).", "r²SCAN+SOC single point with band energies (12 atoms, 30 k-points, with a search for the band edges over many further k-points): 22 s on 16 vCPUs (Intel Xeon).", "Together these used 47 vCPU-minutes.", "Of these, the runs added for a study of the band edges with spin–orbit coupling (methods run: r²SCAN, r²SCAN+SOC) used 13 vCPU-minutes.", "A calculation may also rest on runs that weren't added for it."]}}